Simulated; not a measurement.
{"formula": "Sc2Cl3", "space_group": "C2/m", "property": "relaxed structure and formation energy", "method": {"name": "r²SCAN+rVV10", "program": "dft", "known_error": "On crystals of molecules or chains in our tests, it missed measured formation enthalpies by 0.07 eV per atom and volumes by 3% on average. Its competing phases and elements may have used any of our builds. Put on one zero, their energies agreed within 0.13 meV per atom in nine of ten, but about one magnetic run in fifty ended in another state."}, "notes": ["A learned potential took the relaxation's first steps, and DFT finished it. No distortion of lower symmetry was looked for, except any that an order of spins or orbitals brings, so the crystal may be unstable against one.", "The hull is built from a list of measured and predicted phases of these elements, in the same method. Most of those were relaxed by a learned potential and then loosely by DFT, which in a few left the potential's cell as it was.", "In our tests the cohesive energies of 22 transition metals missed by 0.4 eV per atom on average, and a compound carries its elements' errors in proportion.", "A label such as Sc1 counts that element's sites, in the structure's order."], "caution": "Some of these results are doubtful; see the notes after them.", "values": {"formation_energy_eV_per_atom": -2.083, "energy_above_hull_meV_per_atom": 0, "cohesive_energy_eV_per_atom": 4.56, "band_gap_eV": 0.75, "gap_is_direct": false, "least_direct_gap_eV": 0.91, "density_g_per_cm3": 2.75, "volume_Å3_per_atom": 23.73, "magnetic_order": "none", "dimensions_of_bonding": 1, "is_polar": false, "nearest_neighbours_Å": {"Sc–Cl": 2.49}, "neighbours": {"Sc1": "4 Cl (1 at 2.49, 2 at 2.50 and 1 at 2.52 Å) and 6 Sc (2 at 3.28, 2 at 3.29 and 2 at 3.52 Å)", "Sc2": "5 Cl (2 at 2.60, 2 at 2.63 and 1 at 3.55 Å) and 7 Sc at 2.98 to 3.52 Å", "Cl1": "3 Sc (1 at 2.49 and 2 at 2.60 Å)", "Cl2": "4 Sc (1 at 2.52, 2 at 2.63 and 1 at 3.55 Å)", "Cl3": "2 Sc at 2.50 Å (90° apart)"}, "lowest_mixture_of_other_formulas": [{"formula": "Sc7Cl10", "space_group": "C2/m", "share_of_atoms": 0.567, "formation_energy_eV_per_atom": -2.037, "structure_is_from": "the Materials Project"}, {"formula": "Sc5Cl8", "space_group": "C2/m", "share_of_atoms": 0.433, "formation_energy_eV_per_atom": -2.124, "structure_is_from": "the Materials Project"}], "energy_above_that_mixture_meV_per_atom": -9}, "structure": {"cell": {"a": 15.351, "b": 3.521, "c": 9.253, "beta": 108.4}, "sites": [["Sc", "4i", 0.0837, 0, 0.2594], ["Sc", "4i", 0.413, 0, 0.0393], ["Cl", "4i", 0.0806, 0, 0.7507], ["Cl", "4i", 0.2036, 0, 0.1265], ["Cl", "4i", 0.359, 0, 0.5419]], "relaxed_in": "r²SCAN+rVV10", "before_relaxation": {"source": "a calculated one from the Open Quantum Materials Database", "space_group": "C2/m", "cell": {"a": 16.191, "b": 3.525, "c": 9.496, "beta": 108.93}, "sites": [["Sc", "4i", 0.08, 0, 0.2559], ["Sc", "4i", 0.4176, 0, 0.0361], ["Cl", "4i", 0.0773, 0, 0.7579], ["Cl", "4i", 0.1936, 0, 0.1267], ["Cl", "4i", 0.3623, 0, 0.5493]]}}, "notes_on_the_results": {"notes": ["Through its 4 Cl, Sc1 shares corners with 7 Sc (Sc–Cl–Sc 79 to 165°). Through its 5 Cl, Sc2 shares edges with 4 Sc, and corners with 5 Sc (Sc–Cl–Sc 79 to 165°).", "The strongest bonds, judged by their lengths, form chains, and the shortest contact between those is Sc–Cl at 3.55 Å.", "The formation energy is relative to hcp Sc (ferromagnetic in r²SCAN+rVV10, unlike the real metal; the moments lower that metal by about 40 meV per Sc atom) and Cl₂ molecules.", "Another structure of this formula, one from our own calculations in space group Pbam, lies 2 meV per atom below the crystal, which counts as a tie, and its volume is about 10% larger.", "No moments survive from a start with parallel spins.", "The band gap is indirect, from Γ to a point near k = (0.08, 0.45, −0.5). The least direct gap lies at Γ. Here k is in the reciprocal axes of the conventional cell.", "At its size, the gap in r²SCAN+rVV10 is typically 20 to 40% too narrow, by our tests, and can be under half the real one."]}, "run_times": {"relaxation_and_ground_state": ["The learned potential PET-MAD, first guess at the structure, which DFT may not use (10 atoms): 12 s on 4 vCPUs (AMD EPYC).", "r²SCAN+rVV10 single point (10 atoms, 60 k-points, spin-polarised): 30 s on 4 vCPUs (Intel Xeon).", "r²SCAN+rVV10 single point (10 atoms, 192 k-points): 9 s on 16 vCPUs (Intel Xeon).", "r²SCAN+rVV10 relaxation, 2 runs (10 atoms): 12 s (180 k-points, 2 steps) and 19 s (81 k-points, 8 steps) on 16 vCPUs (Intel Xeon).", "r²SCAN+rVV10 single point with band energies, 2 runs (10 atoms, 108 k-points): 10 s (bands at 34 k-points) and 15 s (bands at 139 k-points) on 16 vCPUs (Intel Xeon).", "Together these used 20 vCPU-minutes."]}}